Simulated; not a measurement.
{"formula": "CdSe", "space_group": "P6_3mc", "property": "electronic permittivity and Born charges", "method": {"name": "HSE06 perturbation theory, with the ions held, on the structure from r²SCAN+rVV10", "program": "dft", "known_error": "In our tests of HSE06 on 19 crystals without moments, the electronic permittivity was typically 2% from the measured one, and at worst 35% too low."}, "notes": ["The indices and the reflectance, at normal incidence, hold well below the gap and above the vibrations, and the polarisability is by Clausius and Mossotti's relation. A single permittivity is a mean over directions, and the single index and the reflectance follow from the mean electronic permittivity. The principal indices are listed lowest first, and the birefringence is their spread.", "Tensors have x along a and y in the plane of a and b, and a Born tensor is that of the atom at its site's listed position, with a row for each direction of the field.", "The structure's stability wasn't tested in HSE06."], "caution": "Some of these results are doubtful; see the notes after them.", "structure": {"cell": {"a": 4.317, "c": 7.041}, "sites": [["Cd", "2b", "1/3", "2/3", 0], ["Se", "2b", "1/3", "2/3", 0.3759]], "relaxed_in": "r²SCAN+rVV10", "starting_structure": "a measured one from the Crystallography Open Database"}, "values": {"electronic_permittivity": 5.96, "refractive_index": 2.44, "principal_refractive_indices": [2.436, 2.436, 2.454], "birefringence": 0.019, "reflectance_below_the_gap": 0.175, "electronic_polarisability_Å3_per_formula_unit": 8.46, "electronic_permittivity_tensor": [[5.93, 0, 0], [0, 5.93, 0], [0, 0, 6.02]], "born_charges_e": [{"site": "Cd", "mean": 2.2, "tensor": [[2.17, 0, 0], [0, 2.17, 0], [0, 0, 2.26]]}, {"site": "Se", "mean": -2.2, "tensor": [[-2.17, 0, 0], [0, -2.17, 0], [0, 0, -2.26]]}]}, "measured": ["The measured electronic permittivity is 6, along c (quoted by Mohr and Thomsen, arXiv:0802.3975, 2008).", "The measured refractive index is 2.469, for light of 4,000 nm polarised along c, by minimum deviation in a prism, on a single crystal (Bond, Journal of Applied Physics, 1965).", "The measured refractive index is 2.449, for light of 4,000 nm polarised in the basal plane, by minimum deviation in a prism, on a single crystal (Bond, Journal of Applied Physics, 1965).", "An index that is measured with visible or near-infrared light lies above its long-wavelength limit, and the more so the nearer the light is to the gap.", "Measured: electronic permittivity 6.1.", "Measured: electronic permittivity 5.8 (from reflectivity near 600 cm-1, infrared reflection).", "Measured: refractive index 2.42 (wavelengths above 8 um).", "Measured: refractive index 2.45.", "Measured: refractive index 2.5 (infrared transparency range).", "Measured: size of the birefringence 0.0195 (single crystal, at 2600 nm).", "Measured: size of the birefringence 0.019 (single crystal, positive (ne > no))."], "ground_state": {"method": "r²SCAN+rVV10", "program": "dft", "energy_above_hull_meV_per_atom": 0, "magnetic_order": "none"}, "notes_on_the_results": {"notes": ["Where the gap without exact exchange is narrow or closed, as it is here, HSE06's electronic permittivity can be far off.", "The remaining notes are on the crystal's structure and ground state.", "At its size, the gap in r²SCAN+rVV10 is typically 20 to 40% too narrow, by our tests, and can be under half the real one."]}, "run_times": {"this_property": ["HSE06 single point (4 atoms, 75 k-points): 9 s on 16 vCPUs (Intel Xeon).", "HSE06 DFPT permittivity and Born charges with their ground state (4 atoms, 75 k-points, 600-point k-mesh for the field's response in a reduced basis, 18-point k-mesh for the exact exchange in that response): 3.7 min on 16 vCPUs (Intel Xeon).", "Together these used 62 vCPU-minutes."]}}